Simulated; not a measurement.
{"formula": "Fe2As", "space_group": "P4/nmm", "property": "sound speeds, the Debye temperature, and rough estimates of the thermal conductivity", "method": {"name": "Christoffel's equation for sound, starting from the crystal as relaxed in r²SCAN+D3", "program": "dft", "run_in": "r²SCAN+D3", "by_quantity": ["Debye temperature, longitudinal speed of sound, transverse speed of sound: r²SCAN+D3, from the elastic constants"], "in_general": "The elastic constants, from strained cells in the ground state's own method, give the speeds and the Debye temperature. Cahill's model gives the conductivity of a glass, and Slack's formula a rough one for the crystal, with no scattering calculated and the anharmonicity guessed from Poisson's ratio. In our test on 51 measured crystals, with r²SCAN's elastic constants, Slack's was typically off by a factor of 2.6, either way. The ground state's own program gives the stresses. Our own scripts fit the elastic constants to them, and apply the published formulas."}, "values": {"longitudinal_sound_speed_of_a_polycrystal_in_km/s": 4.51, "shear_sound_speed_of_a_polycrystal_in_km/s": 2.06, "Debye_mean_of_the_sound_speeds_in_km/s": 2.28, "highest_sound_speed_in_any_direction_in_km/s": 5.28, "lowest_sound_speed_in_any_direction_in_km/s": 1.56, "acoustic_impedance_of_a_polycrystal_in_MRayl": 34.0, "Debye_temperature_from_the_elastic_constants_in_K": 284, "least_lattice_thermal_conductivity_at_300_K_by_Cahill's_model_in_W/(m_K)": 0.77, "lattice_thermal_conductivity_at_300_K_by_Slack's_formula_in_W/(m_K)": null}, "structure": {"origin_choice": 2, "cell": {"a": 3.8, "c": 5.695}, "sites": [["Fe", "2a", 0.75, 0.25, 0], ["Fe", "2c", 0.25, 0.25, 0.282], ["As", "2c", 0.25, 0.25, 0.7179]], "relaxed_in": "r²SCAN+D3", "starting_structure": "a measured one from the Crystallography Open Database"}, "notes_on_the_results": {"notes": ["Sound, from the elastic constants by the DFT code's r²SCAN+D3: in a polycrystal 4.51 km/s lengthwise and 2.06 in shear, from a bulk modulus of 111 GPa, a shear modulus of 31.9 GPa and a density of 7.54 g/cm³. Its acoustic impedance is 34.0 MRayl.", "The three waves' speeds in km/s are 4.44, 2.71 and 1.56 along a; 5.28, 1.56 and 1.56 along c. Over all directions they range from 1.56 to 5.28.", "Debye temperature: 284 K, from a mean speed of 2.28 km/s, which is over the single crystal's directions and weights the slowest waves most.", "Cahill's model gives 0.77 W/(m K) at 300 K for the conductivity that its lattice would have as a glass, which is roughly the least that it could have.", "In r²SCAN+D3 it is a metal, whose electrons carry and scatter heat, so Slack's estimate is left out."]}, "run_times": {"this_calculation": ["r²SCAN+D3 relaxation in a fixed cell for the elastic constants, 5 runs (12 atoms, 1,944 k-points, spin-polarised): from 89 s (2 steps) to 9.1 min (6 steps) on 16 vCPUs, summing to 31 min."]}}